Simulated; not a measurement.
{"series": "Capture at the levels of O_i in bixbyite Y₂O₃", "what_changes": "the charge", "about": "These values are gathered from the members' own records, and the series may have further members that aren't given here. A pair of members is compared in the methods that have both. The methods disagree on it if two put it in opposite orders, each by more than any stated margin, and it's otherwise too close to tell if one is within that margin. Signs are counted likewise. A percentage is null where the mean size is within the margin. Agreement between methods doesn't show that they're right.", "quantities": [{"quantity": "the level above the valence band, in eV", "methods_and_checks": ["DFT, in supercells of 120 to 224 sites, with the screened hybrid HSE06, r²SCAN with 1/ε∞ of exact exchange (DD-r²SCAN), the middle-range hybrid HISS and plain r²SCAN. Each has its own band edges and its own curves, along the line between the two charges' minima. A small v is a vacancy. HSE06's levels passed their lab check, missing 55 measured ones, mostly in Si, Ge and GaN, by 0.13 eV on average (10% of the gap), while HISS's and r²SCAN's failed it. HSE06's differences within a host missed by 0.14 eV, nearly their own mean size, its only three in oxides were about 0.4 eV too shallow, and no gate oxide or silicon nitride was checked."], "members": [{"member": "(+2/+1)", "note": "Its own record has further notes. It's outside the gap in r²SCAN.", "HSE06": 0.5, "DD-r²SCAN": 0.99, "HISS": 0.94, "r²SCAN": -0.4}, {"member": "(+1/0)", "HSE06": 0.8, "DD-r²SCAN": 1.43, "HISS": 1.26, "r²SCAN": 0.09}, {"member": "(-1/-2)", "note": "-1 is never the stable charge.", "HSE06": 1.65, "DD-r²SCAN": 2.42, "HISS": 2.21, "r²SCAN": 1.05}], "agreement": {"margin": 0.03, "all methods": {"on_each_pair's_order": {"agree": 3, "disagree": 0}}, "DD-r²SCAN against HSE06": {"on_each_member's_sign": {"agree": 3, "disagree": 0}, "on_each_pair's_order": {"agree": 3, "disagree": 0}, "mean_difference": 0.63, "mean_absolute_difference_as_percent_of_the_mean_size": 64.1, "mean_absolute_difference_in_changes_between_members_as_percent_of_their_mean_size": 24.3}, "HISS against HSE06": {"on_each_member's_sign": {"agree": 3, "disagree": 0}, "on_each_pair's_order": {"agree": 3, "disagree": 0}, "mean_difference": 0.487, "mean_absolute_difference_as_percent_of_the_mean_size": 49.5, "mean_absolute_difference_in_changes_between_members_as_percent_of_their_mean_size": 10.4}, "r²SCAN against HSE06": {"on_each_pair's_order": {"agree": 3, "disagree": 0}, "mean_difference": -0.737, "mean_absolute_difference_as_percent_of_the_mean_size": 74.9, "mean_absolute_difference_in_changes_between_members_as_percent_of_their_mean_size": 26.1}}}, {"quantity": "the mean of the two charges' relaxation energies, in eV", "methods_and_checks": ["DFT, in supercells of 120 to 224 sites, with the screened hybrid HSE06, r²SCAN with 1/ε∞ of exact exchange (DD-r²SCAN), the middle-range hybrid HISS and plain r²SCAN. Each has its own band edges and its own curves, along the line between the two charges' minima. A small v is a vacancy. These missed their lab check: 20 in HSE06, mostly in GaN, were too large by 0.17 eV on average (53% of their mean), as an offset and not a factor, though changes within a host were good to 28%."], "members": [{"member": "(+2/+1)", "note": "Its own record has further notes. DD-r²SCAN's, HISS's and r²SCAN's rest on an extended curve. In HSE06 the relaxation energy of O_i(+2) is from a calculated point that the curves leave out, where the carrier has partly spread.", "HSE06": 3.11, "DD-r²SCAN": 3.46, "HISS": 3.81}, {"member": "(+1/0)", "note": "HSE06's, DD-r²SCAN's, HISS's and r²SCAN's rest on an extended curve.", "HSE06": 1.45, "DD-r²SCAN": 1.61, "HISS": 1.7}, {"member": "(-1/-2)", "note": "-1 is never the stable charge. r²SCAN's rests on an extended curve.", "HSE06": 1.47, "DD-r²SCAN": 1.59, "r²SCAN": 1.17}]}, {"quantity": "the classical barrier to capturing a hole, in eV, where the level is in the gap and the curves give one under 2.5", "methods_and_checks": ["DFT, in supercells of 120 to 224 sites, with the screened hybrid HSE06, r²SCAN with 1/ε∞ of exact exchange (DD-r²SCAN), the middle-range hybrid HISS and plain r²SCAN. Each has its own band edges and its own curves, along the line between the two charges' minima. A small v is a vacancy. These missed their lab check: half of 16 in HSE06 were 0.12 to 2.3 eV where the measured activation energy is under 0.09, so a high one doesn't show that the real capture is slow."], "members": [{"member": "(+2/+1)", "note": "Its own record has further notes."}, {"member": "(+1/0)", "note": "HSE06's, DD-r²SCAN's, HISS's and r²SCAN's rest on an extended curve.", "HSE06": 0.07, "DD-r²SCAN": 0.0, "HISS": 0.03}, {"member": "(-1/-2)", "note": "-1 is never the stable charge. HSE06's, DD-r²SCAN's, HISS's and r²SCAN's rest on an extended curve.", "HSE06": 0.06, "r²SCAN": 0.01}]}]}